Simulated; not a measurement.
{"title": "Dissociative adsorption, on bare Rh(111): RuCp₂ dissociates at its bond to Cp", "sort": "dissociative adsorption", "process": "Steps of this sort occur in chemical vapour and atomic layer deposition. These molecules and this surface are one of many combinations that were calculated for comparison, and need not be a working process.", "equation": "RuCp₂ → Ru(C₅H₅)* + C₅H₅*", "notation": "A star marks what is bound to the surface. Cp is cyclopentadienyl.", "surface": "bare Rh(111)", "molecules": ["RuCp₂, bis(cyclopentadienyl)ruthenium"], "series": [{"series": "on several surfaces: RuCp₂ dissociates at its bond to Cp", "what_changes": "the surface", "here": "bare Rh(111)"}, {"series": "on bare Rh(111): M(C₅H₅)₂ dissociates at its bond to Cp", "what_changes": "the central atom M", "here": "Ru"}], "method": {"slab": "The slab was cut from the bulk crystal, with 4 atomic layers. The lowest 2 are held at the bulk's places. The cell has r²SCAN+rVV10's own lattice constants. For this record DFT relaxed all but the 32 held atoms of the slab's 64 (Rh₆₄), in a periodic cell of 10.71 by 10.71 Å at 120° (0.99 nm²) that is 27.5 Å high.", "dft": "Plane-wave PAW DFT in our DFT code, with a cutoff of 510 eV (around which the plane waves fade out), a 3×3 mesh of k-points centred on Γ, Gaussian smearing of 0.2 eV and a dipole correction. Each gas is one molecule in a box, at the same cutoff. Structures were converged on r²SCAN+rVV10's own forces, to 0.03 eV/Å unless a doubt says otherwise, by our optimiser, in which a learned potential only chooses the next point. Each energy is then a single point with a search for lower electronic states, magnetic ones included. That search keeps the metal's magnetic order. The values in rev-vdW-DF2 and RPBE are such single points on r²SCAN+rVV10's structures, and not those methods' own minima or saddles. RPBE has no dispersion term, so can put a state that dispersion binds, as it does a large adsorbed molecule, far too high.", "search": "Paths were searched with the potential PET-MAD (PET-MAD-S 1.6, learned from r²SCAN without spin), with D3(BJ) added. From 4 choices of reacting atoms it relaxed 224 poses with the bonds half made, tried to climb from 41 of them to saddles, and drove the bonds from 52 other starts, and found 5 paths, repeats included. The choices were of these sorts: over one Rh atom; with the molecule's Ru brought to a Rh atom bonded to nine Rh, and its C to a Rh atom bonded to nine Rh. A second learned potential made 155 further searches for saddles and relaxed 200 poses of the adsorbed gas. The path that is given began as the second potential's proposal. 4 of the lowest paths were then tried in DFT. The record gives one that runs downhill from the gas if there is one, and otherwise the lowest, preferring those without side reactions. Each saddle has a negative curvature in DFT, and was followed down on both sides. A lower path, or another reaction altogether, may exist. Any barrier between the gas and the path's start wasn't searched for in DFT.", "zero_point_terms": "They are harmonic, from the vibrations of 12 atoms at and around the reacting bonds, with all the others held. Each is for r²SCAN+rVV10's own states, and needn't suit a method whose value is between others. None is given for a value whose free molecule isn't wholly among those atoms.", "warnings": "The optimiser's points go through the program's interface for dynamics, which can warn of a trajectory's energy whenever the search jumps to an unrelated structure. A real change of electronic state at a given structure shows against its single point, and is then listed as a doubt."}, "known_errors": ["This sort of step missed our check against measurements. Against 10 barriers from the gas to the dissociation of H₂, CH₄ and NH₃ on elemental metals, derived from experiments, r²SCAN+rVV10 was off by 0.34 eV on average (55% of their mean size), and too low in 9. Of 24 differences over 0.3 eV between those cases, r²SCAN+rVV10 had the right sign in 24, and was off by 0.26 eV (35%) on average. Most of the references are for a rigid face, where ours relaxes. That of H₂ on Ru is on the way in from the gas, where ours is a later saddle. No precursor was checked.", "In 97 random steps of this kind, searched with one potential, a second search with twice the tries found a path more than 0.1 eV lower, or one with no barrier, in 16, where barriers averaged 0.9 eV. Three slower ones hadn't ended, and neither search can find a mechanism that wasn't among its routes.", "On our structures, mostly of non-metals, VASP's single points repeated 133 of r²SCAN+rVV10's barriers to 0.008 eV on average (1% of their mean size), and 159 reaction energies to 0.012 eV (1%). A finer k-mesh moved such values by under 0.01 eV on average (under 1%), and by 0.17 eV at most.", "Energies are electronic ones, extrapolated to no smearing, with no zero-point, thermal or entropy terms and no spin–orbit coupling. They hold for this slab and coverage, and the slab's size wasn't varied for this case."], "doubts": ["Some of these results are doubtful; see the notes after them."], "reacting_bonds": {"site_and_mechanism": "over one Rh atom (as the search began, since a pair that it drew together doesn't meet on the path)", "bonds_to_break": ["Ru65–C76", "Ru65–C77", "Ru65–C78", "Ru65–C79", "Ru65–C80"], "pairs_that_the_search_drew_together": ["Ru65–Rh55", "C76–Rh55"]}, "outcome": "One saddle was found on the path.", "values": [{"quantity": "barrier, for a later part of the step", "definition": "The energy of the saddle less that of the path's start. In RPBE, another of the path's saddles or minima gives a larger value, which is the one given.", "eV": {"r²SCAN+rVV10": 0.09, "rev-vdW-DF2": 0.1, "RPBE": 0.09}, "agreement": "The slab's 2 methods with dispersion span 0.01 eV.", "zero_point_term_to_add_eV": {"r²SCAN+rVV10": -0.02}}, {"quantity": "saddle's energy from the gas, for a later part of the step", "definition": "The energy of the saddle less that of the reactants apart. It's negative where the saddle lies below the gas's level.", "eV": {"r²SCAN+rVV10": -1.86, "rev-vdW-DF2": -1.52, "RPBE": 0.78}, "agreement": "The slab's 2 methods with dispersion agree on the sign, and span 0.34 eV, or 18% of r²SCAN+rVV10's value. RPBE, without dispersion, has the opposite sign to r²SCAN+rVV10."}, {"quantity": "reverse barrier, for a part of the step", "definition": "The energy of the saddle less that of the path's end.", "eV": {"r²SCAN+rVV10": 0.91, "rev-vdW-DF2": 0.89, "RPBE": 0.93}, "agreement": "The slab's 2 methods with dispersion span 0.02 eV, or 2% of r²SCAN+rVV10's value.", "zero_point_term_to_add_eV": {"r²SCAN+rVV10": -0.05}}, {"quantity": "largest rise", "definition": "Each method's own largest rise from one state to a later one, between the reactants and the products, among the states that it calculated. In r²SCAN+rVV10 it's from the path's start to the saddle.", "eV": {"r²SCAN+rVV10": 0.09, "rev-vdW-DF2": 0.1, "RPBE": 0.78}, "agreement": "The slab's 2 methods with dispersion span 0.01 eV.", "zero_point_term_to_add_eV": {"r²SCAN+rVV10": -0.02}}, {"quantity": "adsorption energy", "definition": "The energy of the adsorbed complex less that of the reactants apart. It's negative where the gas binds, before it reacts. Only places near the reacting sites were searched.", "eV": {"r²SCAN+rVV10": -1.25, "rev-vdW-DF2": -0.89, "RPBE": 0.7}, "agreement": "The slab's 2 methods with dispersion agree on the sign, and span 0.36 eV, or 29% of r²SCAN+rVV10's value. RPBE, without dispersion, has the opposite sign to r²SCAN+rVV10."}, {"quantity": "reaction energy", "definition": "The energy of the path's end less that of the reactants apart. It's negative where the step releases energy. The product is the minimum in which this path ends, and may not be the lowest.", "eV": {"r²SCAN+rVV10": -2.77, "rev-vdW-DF2": -2.41, "RPBE": -0.14}, "agreement": "The slab's 2 methods with dispersion agree on the sign, and span 0.36 eV, or 13% of r²SCAN+rVV10's value. RPBE, without dispersion, has the same sign as r²SCAN+rVV10."}, {"quantity": "reaction energy to the lowest product found", "definition": "The same equation's energy, to the lowest product of a separate search over sites and conformers, which a learned potential proposed and DFT relaxed. No path to that product was calculated. This case's series take this value. Its route or site, before it relaxed: with the molecule's Ru brought to a Rh atom bonded to nine Rh, and its C to a Rh atom bonded to nine Rh. In it Ru65 is bonded to C78, C76, C80, C79, C77, Rh58, Rh59 and Rh54; C66 is bonded to H71, C70, C67 and Rh52; C67 is bonded to H72, C66, C68 and Rh56; C68 is bonded to H73, C69, C67 and Rh51; C69 is bonded to H74, C68, C70 and Rh51; C70 is bonded to H75, C66, C69 and Rh52.", "eV": {"r²SCAN+rVV10": -3.12, "rev-vdW-DF2": -2.74, "RPBE": -0.46}, "agreement": "The slab's 2 methods with dispersion agree on the sign, and span 0.38 eV, or 12% of r²SCAN+rVV10's value. RPBE, without dispersion, has the same sign as r²SCAN+rVV10."}], "notes": ["No rate is given, since the barrier or the vibrations that were calculated don't support one.", "In rev-vdW-DF2 the atoms' moments differ much from r²SCAN+rVV10's in the surface before the step, the path's start, the saddle, the path's end and the adsorbed complex.", "In RPBE the atoms' moments differ much from r²SCAN+rVV10's in the surface before the step, the path's start, the saddle, the path's end and the adsorbed complex."], "states": {"about": "All of these are r²SCAN+rVV10's, unless a key names another method. An atom's number is its place in the cell, and a bonded neighbour is any atom within about 1.3 times the sum of the covalent radii, which at a saddle can be a mere contact. Energies count from the surface before the step, with any arriving gas far away. An imaginary wavenumber is from DFT's curvature along a direction that the optimiser's model gave, so its size is a lower limit. Stiff vibrations are the harmonic ones above 1300 cm⁻¹, of the atoms around the reacting bonds alone. Atoms' moments are Hirshfeld's. Where a molecule has no bound empty level, its LUMO is a state of its box. A d band's centre is taken from 10 eV below the Fermi level to 5 eV above. The dipole is the whole cell's, and is positive where its positive end is on top.", "in_order": [{"state": "the surface before the step", "is": "a minimum", "bonded_neighbours_Å": {"Rh55": "9 Rh at 2.66 to 2.68"}, "bader_charges_e": {"Rh55": -0.05}, "moments_muB": {"cell": 0.5, "Rh55": -0.46}, "work_function_eV": 5.22, "d_band_centres_from_the_fermi_level_eV": {"Rh55": -1.95}, "cell's_moment_by_method_muB": {"r²SCAN+rVV10": 0.5, "rev-vdW-DF2": 0.0, "RPBE": 0.0}, "dipole_e_Å": 0.01}, {"state": "the arriving gas", "is": "a molecule of RuC₁₀H₁₀", "lengths_Å": {"Ru65–C76": 2.18, "Ru65–C77": 2.18, "Ru65–C78": 2.18, "Ru65–C79": 2.18, "Ru65–C80": 2.18}, "bonded_neighbours_Å": {"Ru65": "10 C at 2.18 to 2.18", "C76": "H81 1.08, C77 1.43, C80 1.43, Ru65 2.18", "C77": "H82 1.08, C78 1.43, C76 1.43, Ru65 2.18", "C78": "H83 1.08, C77 1.43, C79 1.43, Ru65 2.18", "C79": "H84 1.08, C80 1.43, C78 1.43, Ru65 2.18", "C80": "H85 1.08, C79 1.43, C76 1.43, Ru65 2.18"}, "bader_charges_e": {"Ru65": 0.66, "C76": -0.11, "C77": -0.11, "C78": -0.11, "C79": -0.11, "C80": -0.11}, "homo_lumo_gap_eV": {"r²SCAN+rVV10": 4.28}}, {"state": "the adsorbed complex", "is": "a minimum off the path, the lowest that was found with the gas whole and none of the step's bonds parted, which may lie at another site", "energy_eV": -1.25, "lengths_Å": {"Ru65–C76": 2.21, "Ru65–C77": 2.2, "Ru65–C78": 2.19, "Ru65–C79": 2.2, "Ru65–C80": 2.2, "C79–Rh59": 2.41, "C77–Rh55": 2.44}, "bonded_neighbours_Å": {"Rh55": "C77 2.44, 9 Rh at 2.67 to 2.72", "Rh59": "C79 2.41, 9 Rh at 2.66 to 2.72", "Ru65": "10 C at 2.17 to 2.21", "C76": "H81 1.08, C80 1.45, C77 1.45, Ru65 2.21, Rh60 2.49", "C77": "H82 1.08, C78 1.45, C76 1.45, Ru65 2.20, Rh55 2.44", "C78": "H83 1.08, C77 1.45, C79 1.45, Ru65 2.19", "C79": "H84 1.08, C78 1.45, C80 1.45, Ru65 2.20, Rh59 2.41", "C80": "H85 1.08, C76 1.45, C79 1.45, Ru65 2.20, Rh60 2.52"}, "bader_charges_e": {"Rh55": 0.02, "Rh59": 0.02, "Ru65": 0.68, "C76": -0.17, "C77": -0.17, "C78": -0.15, "C79": -0.18, "C80": -0.16, "sum over the atoms from the gas": 0.08}, "moments_muB": {"cell": 0.76, "Rh55": -0.29, "Rh59": -0.3, "Ru65": -0.03, "C76": -0.01, "C77": 0.0, "C78": -0.01, "C79": 0.0, "C80": -0.01}, "work_function_eV": 3.63, "dipole_e_Å": 0.87, "other_bonds_since_the_reactants": "Rh55–C77, Rh59–C79, Rh60–C76 and Rh60–C80 formed"}, {"state": "the path's start", "is": "a minimum", "energy_eV": -1.95, "lengths_Å": {"Ru65–C76": 3.56, "Ru65–C77": 4.17, "Ru65–C78": 3.56, "Ru65–C79": 2.38, "Ru65–C80": 2.38, "Ru65–Rh55": 2.44, "C76–Rh55": 3.37}, "stiff_vibrations_per_cm": [1336, 1410, 2843, 3121, 3126, 3186, 3198], "bonded_neighbours_Å": {"Rh55": "Ru65 2.44, 9 Rh at 2.65 to 2.70", "Ru65": "C68 2.19, C70 2.20, C69 2.20, C67 2.23, C66 2.23, C79 2.38, C80 2.38, Rh55 2.44, Rh59 2.82, Rh54 2.82", "C76": "H81 1.09, C77 1.46, C80 1.47, Rh51 2.13", "C77": "H82 1.11, C78 1.46, C76 1.46, Rh56 2.40, Rh51 2.43, Rh52 2.47", "C78": "H83 1.09, C77 1.46, C79 1.47, Rh56 2.13", "C79": "H84 1.08, C80 1.42, C78 1.47, Ru65 2.38", "C80": "H85 1.08, C79 1.42, C76 1.47, Ru65 2.38"}, "bader_charges_e": {"Rh55": -0.09, "Ru65": 0.54, "C76": -0.09, "C77": -0.16, "C78": -0.09, "C79": -0.11, "C80": -0.11, "sum over the atoms from the gas": 0.05}, "moments_muB": {"cell": 1.66, "Rh55": -0.13, "Ru65": 0.0, "C76": 0.0, "C77": -0.01, "C78": 0.0, "C79": 0.0, "C80": 0.0}, "work_function_eV": 3.57, "dipole_e_Å": 0.91, "other_bonds_since_the_reactants": "Rh51–C76, Rh51–C77, Rh52–C77, Rh54–Ru65, Rh56–C77, Rh56–C78 and Rh59–Ru65 formed"}, {"state": "the saddle", "is": "a saddle", "energy_eV": -1.86, "lengths_Å": {"Ru65–C76": 4.18, "Ru65–C77": 4.84, "Ru65–C78": 4.18, "Ru65–C79": 2.95, "Ru65–C80": 2.95, "Ru65–Rh55": 2.43, "C76–Rh55": 3.68}, "imaginary_wavenumber_per_cm": 73, "stiff_vibrations_per_cm": [1330, 1372, 1431, 2882, 3138, 3141, 3194, 3212], "bonded_neighbours_Å": {"Rh55": "Ru65 2.43, 9 Rh at 2.68 to 2.70", "Ru65": "C66 2.17, C67 2.17, C70 2.18, C68 2.18, C69 2.18, Rh55 2.43, Rh54 2.70, Rh59 2.70", "C76": "H81 1.08, C80 1.44, C77 1.46, Rh51 2.18", "C77": "H82 1.11, C78 1.46, C76 1.46, Rh52 2.19", "C78": "H83 1.08, C79 1.44, C77 1.46, Rh56 2.18", "C79": "H84 1.08, C80 1.39, C78 1.44", "C80": "H85 1.08, C79 1.39, C76 1.44"}, "bader_charges_e": {"Rh55": -0.13, "Ru65": 0.51, "C76": -0.1, "C77": -0.14, "C78": -0.1, "C79": -0.07, "C80": -0.07, "sum over the atoms from the gas": 0.12}, "moments_muB": {"cell": 1.61, "Rh55": -0.15, "Ru65": -0.06, "C76": 0.0, "C77": -0.01, "C78": 0.0, "C79": 0.0, "C80": 0.0}, "work_function_eV": 3.71, "dipole_e_Å": 0.84, "other_bonds_since_the_reactants": "Rh51–C76, Rh52–C77, Rh54–Ru65, Rh56–C78 and Rh59–Ru65 formed"}, {"state": "the path's end", "is": "a minimum", "energy_eV": -2.77, "lengths_Å": {"Ru65–C76": 4.96, "Ru65–C77": 5.69, "Ru65–C78": 4.96, "Ru65–C79": 3.54, "Ru65–C80": 3.54, "Ru65–Rh55": 2.42, "C76–Rh55": 4.18}, "stiff_vibrations_per_cm": [1317, 1366, 1393, 3119, 3153, 3157, 3174, 3183], "bonded_neighbours_Å": {"Rh55": "Ru65 2.42, 9 Rh at 2.67 to 2.71", "Ru65": "C70 2.19, C69 2.19, C68 2.19, C66 2.21, C67 2.21, Rh55 2.42, Rh59 2.57, Rh54 2.57", "C76": "H81 1.08, C80 1.43, C77 1.47, Rh51 2.25", "C77": "H82 1.09, C78 1.47, C76 1.47, Rh52 2.09", "C78": "H83 1.08, C79 1.43, C77 1.47, Rh56 2.25", "C79": "H84 1.08, C78 1.43, C80 1.47, Rh56 2.16", "C80": "H85 1.08, C76 1.43, C79 1.47, Rh51 2.16"}, "bader_charges_e": {"Rh55": -0.11, "Ru65": 0.46, "C76": -0.1, "C77": -0.09, "C78": -0.1, "C79": -0.09, "C80": -0.09, "sum over the atoms from the gas": 0.08}, "moments_muB": {"cell": 1.77, "Rh55": -0.2, "Ru65": -0.24, "C76": 0.0, "C77": 0.0, "C78": 0.0, "C79": 0.0, "C80": 0.0}, "work_function_eV": 3.87, "dipole_e_Å": 0.75, "other_bonds_since_the_reactants": "Rh51–C76, Rh51–C80, Rh52–C77, Rh54–Ru65, Rh56–C78, Rh56–C79 and Rh59–Ru65 formed"}]}, "structures": {"about": "Positions in Å of the reacting groups and the atoms that hold them, with the vacuum along +z. The slab is periodic in its plane, so two bonded atoms may be printed a cell apart. The minima and saddles are r²SCAN+rVV10's.", "the path's start": "Rh51 2.70 1.50 12.58; Rh52 1.32 3.88 12.52; Rh54 6.69 -0.77 12.54; Rh55 5.37 1.54 12.51; Rh56 4.07 3.88 12.58; Rh59 8.03 1.55 12.54; Ru65 6.30 1.01 14.70; C66 8.37 0.63 15.43; C67 7.66 -0.60 15.43; C68 6.54 -0.47 16.30; C69 6.59 0.83 16.87; C70 7.70 1.53 16.31; H71 9.28 0.84 14.88; H72 7.94 -1.49 14.88; H73 5.81 -1.24 16.51; H74 5.88 1.24 17.57; H75 8.00 2.55 16.52; C76 2.80 1.67 14.69; C77 2.71 3.10 14.40; C78 3.99 3.71 14.70; C79 4.79 2.70 15.41; C80 4.08 1.48 15.41; H81 1.94 1.10 15.02; H82 1.76 3.65 14.55; H83 4.06 4.75 15.02; H84 5.47 3.03 16.18; H85 4.12 0.72 16.17", "the saddle": "Rh51 2.66 1.51 12.58; Rh52 1.32 3.87 12.56; Rh54 6.71 -0.78 12.52; Rh55 5.36 1.54 12.54; Rh56 4.04 3.90 12.58; Rh59 8.05 1.54 12.52; Ru65 6.47 0.90 14.61; C66 8.40 0.61 15.57; C67 7.68 -0.63 15.57; C68 6.48 -0.44 16.32; C69 6.46 0.91 16.80; C70 7.64 1.57 16.32; H71 9.34 0.79 15.08; H72 7.99 -1.54 15.09; H73 5.72 -1.19 16.49; H74 5.67 1.37 17.37; H75 7.91 2.60 16.49; C76 2.41 1.90 14.72; C77 2.28 3.33 14.46; C78 3.58 3.93 14.72; C79 4.41 2.90 15.30; C80 3.72 1.69 15.30; H81 1.57 1.27 14.99; H82 1.35 3.87 14.71; H83 3.70 4.97 14.99; H84 5.38 3.09 15.73; H85 4.04 0.76 15.73", "the path's end": "Rh51 2.67 1.53 12.68; Rh52 1.31 3.88 12.53; Rh54 6.73 -0.80 12.52; Rh55 5.38 1.53 12.53; Rh56 4.03 3.88 12.68; Rh59 8.08 1.53 12.52; Ru65 6.60 0.83 14.51; C66 8.29 0.67 15.92; C67 7.57 -0.56 15.92; C68 6.23 -0.29 16.35; C69 6.13 1.11 16.62; C70 7.40 1.70 16.34; H71 9.31 0.80 15.60; H72 7.96 -1.51 15.60; H73 5.44 -1.02 16.43; H74 5.25 1.62 16.98; H75 7.64 2.75 16.42; C76 1.84 2.22 14.66; C77 1.67 3.68 14.58; C78 3.02 4.25 14.66; C79 3.97 3.20 14.74; C80 3.24 1.92 14.74; H81 1.06 1.55 14.98; H82 0.83 4.16 15.07; H83 3.20 5.27 14.98; H84 4.97 3.30 15.15; H85 3.65 1.01 15.15"}, "notes_on_the_results": {"doubts": ["In r²SCAN+rVV10 this slab is slightly lower with weak magnetic moments, which are probably an artefact of the functional.", "Off the path, the search met a minimum at -2.43 eV in r²SCAN+rVV10, in which bonds have already changed (Ru65–C76, Ru65–C77, Ru65–C78 and Ru65–C80 parted). So there may be an easier way, and no value counts from it.", "At the path's start Ru65–C76, Ru65–C77 and Ru65–C78 parted already. No saddle was located for that, and one may lie higher.", "One of the potential's lowest adsorbed complexes reacted as DFT relaxed it, by this step or another, so there may be a way with no barrier, or a deeper well before the saddle.", "In the saddle the molecule comes within 3.0 Å of its periodic image, so the values are those of a crowded layer.", "At the saddle none of the step's own bonds is clearly forming or breaking: each is either well beyond a bond's length or little changed by the unstable mode, in which H82 moves most. So it's either a very loose saddle or that of another motion on the way, such as a group's turning. Values that rest on it are this path's, and a better path may lie lower.", "The barrier counts from the path's start, in which a bond has already changed, and which lies 0.70 eV below the whole adsorbed gas."]}, "run_times": ["search for the step's paths with the learned potential PET-MAD and D3(BJ) (85 atoms): 17,015 s on 16 vCPUs (AMD EPYC).", "first guesses at the step's saddles with the learned potential PET-MAD and D3(BJ) (85 atoms): 523 s on 16 vCPUs (AMD EPYC).", "searches for saddles and their ends with a learned potential, and not DFT, 3 runs (85 atoms): 13 to 328 s each on one shared H100.", "turning groups about their bonds, with no energies: 3 s on 4 vCPUs (AMD EPYC).", "relaxations with a learned potential, and not DFT, 2 runs (85 atoms): 36 to 62 s each on one shared H100.", "checks of the proposed structures with the learned potential PET-MAD and D3(BJ), 2 runs (85 atoms): 14 to 161 s each on 8 vCPUs (AMD EPYC).", "r²SCAN+rVV10 relaxation in our DFT code, with the learned potential PET-MAD choosing the steps (64 atoms): 392 s on 16 vCPUs (Intel Xeon).", "r²SCAN+rVV10 single point in our DFT code, with a search for lower electronic states (64 atoms): 4,854 s on 16 vCPUs (Intel Xeon).", "r²SCAN+rVV10 relaxation in our DFT code, with the learned potential PET-MAD choosing the steps, 9 runs (64 to 85 atoms): 256 to 2,259 s each on 32 vCPUs (AMD EPYC, Intel Xeon).", "r²SCAN+rVV10 single point in our DFT code, with a search for lower electronic states, 12 runs (64 to 85 atoms): 287 to 1,132 s each on 32 vCPUs (AMD EPYC, AMD EPYC 9755, Intel Xeon).", "r²SCAN+rVV10 relaxation of a molecule in our DFT code, with the learned potential PET-MAD choosing the steps (21 atoms): 40 s on 8 vCPUs (AMD EPYC).", "r²SCAN+rVV10 single point of a molecule in our DFT code, with a search for lower electronic states (21 atoms): 50 s on 8 vCPUs (AMD EPYC).", "r²SCAN+rVV10 search for saddles and their ends in our DFT code, with the learned potential PET-MAD choosing the steps (85 atoms): 11,090 s on 32 vCPUs (Intel Xeon).", "search for the lowest product with the learned potential PET-MAD and D3(BJ) (85 atoms): 803 s on 16 vCPUs (AMD EPYC).", "rev-vdW-DF2 single point in our DFT code, with a search for lower electronic states, 3 runs (64 to 85 atoms): 163 to 447 s each on 32 vCPUs (AMD EPYC, AMD EPYC 9755, Intel Xeon).", "RPBE single point in our DFT code, with a search for lower electronic states, 3 runs (64 to 85 atoms): 228 to 1,292 s each on 32 vCPUs (AMD EPYC 9755, Intel Xeon).", "rev-vdW-DF2 single point of a molecule in our DFT code, with a search for lower electronic states (21 atoms): 38 s on 8 vCPUs (AMD EPYC).", "RPBE single point of a molecule in our DFT code, with a search for lower electronic states (21 atoms): 23 s on 8 vCPUs (AMD EPYC).", "rev-vdW-DF2 single points on 3 structures in our DFT code, with a search for lower electronic states (85 atoms): 1,133 s on 32 vCPUs (Intel Xeon).", "RPBE single points on 3 structures in our DFT code, with a search for lower electronic states (85 atoms): 1,319 s on 32 vCPUs (AMD EPYC).", "r²SCAN+rVV10 force constants by finite differences in our DFT code, 5 runs (64 to 85 atoms): 582 to 8,040 s each on 32 vCPUs (AMD EPYC 9755, Intel Xeon).", "r²SCAN+rVV10 force constants by finite differences in our DFT code (21 atoms): 418 s on 8 vCPUs (AMD EPYC)."]}